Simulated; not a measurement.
{"formula": "RuO2", "space_group": "Pa-3", "property": "a calculation that gave no result", "of": {"calculation": "the phonons' Boltzmann equation", "settings": {"functional": "r2SCAN", "temperature": 300, "grain": 100}}, "method": {"name": "the phonons' Boltzmann equation, for the crystal as relaxed in r²SCAN", "program": "dft"}, "notes": ["Those differ slightly, which adds to the error of any difference between the runs, and can by itself fail a check.", "The remaining notes are on the crystal's structure and ground state.", "A real form can lie above another if it is made at high pressure or temperature. DFT can also misrank two forms, as r²SCAN puts rutile above anatase, and hcp Co above bcc.", "Without a U, r²SCAN can turn an insulating oxide or halide with moments into a metal.", "r²SCAN can give a metal moments that are too large, or that the real one lacks, and can choose the wrong order."], "caution": "The crystal's structure or ground state is in some doubt; see the notes after the results.", "structure": {"cell": {"a": 4.848}, "sites": [["Ru", "4a", 0, 0, 0], ["O", "8c", 0.3503, 0.3503, 0.3503]], "relaxed_in": "r²SCAN", "starting_structure": "a calculated one from the Materials Project"}, "ground_state": {"method": "r²SCAN", "program": "dft", "energy_above_hull_meV_per_atom": 74, "magnetic_order": "antiferromagnetic"}, "notes_on_the_results": {"notes": ["The conductivity isn't settled, since in 12 of the 31 pairs of displaced supercells the electrons settled with other magnetic moments than the crystal's at rest. The supercells have other k-points and another smearing than the ground state, which can change a metal's moments too.", "The remaining notes are on the crystal's structure and ground state.", "The crystal lies 74 meV per atom above another structure of this formula, a measured one (COD 9007541) in space group P4_2/mnm.", "The ground state leaves out spin–orbit coupling, which is strong on Ru, and can change or remove the moments, and with them the order and any gap."]}, "run_times": {"this_calculation": ["Drawing of randomly displaced supercells: 1 s on 4 vCPUs (Intel Xeon).", "r²SCAN single point, 65 runs (spin-polarised): from 34 s (36 atoms, 48 k-points) to 3.5 min (60 atoms, 80 k-points) on 16 vCPUs (AMD EPYC), summing to 87 min.", "r²SCAN single point, with its SCF unconverged (60 atoms, 40 k-points, spin-polarised): 19 min on 16 vCPUs (AMD EPYC).", "r²SCAN single point (60 atoms, 40 k-points, spin-polarised): 21 min on 32 vCPUs (AMD EPYC).", "Together these used 39 vCPU-hours."]}}